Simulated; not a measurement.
{"formula": "Sr2La3NpN6", "space_group": "C2/m", "property": "Bader charges", "method": {"name": "r²SCAN, with Bader's analysis of the density", "program": "our DFT code", "known_error": "In our tests on over 100 crystals, our DFT code's and VASP's mean charges of an element differed by 0.01 e in the median, and by about 0.3 e at most, in perchlorates, where our DFT code's match a calculation with all the electrons."}, "notes": ["Sites are numbered by element in the order of the structure's list, and are given only where an element's atoms differ by 0.05 e or more.", "A Bader charge is not an oxidation state: in a salt it's usually smaller, and in an alloy it also counts how the atoms share the space.", "Our own script averages the atoms' charges, and gives any maximum of the density on a bond between two like atoms of a non-metal or metalloid to those atoms.", "The values leave out spin–orbit coupling.", "The remaining notes are on the crystal's structure and ground state.", "A partly filled 5f shell has several states in r²SCAN, and a calculation can end in one that is up to 0.1 eV per atom above the lowest, with another gap and another ranking of the magnetic orders.", "The ground state's moments on neptunium are the spins alone, without the orbital moments that spin–orbit coupling brings. The real moments on neptunium, and their order, may be quite different, or they may vanish.", "r²SCAN puts the filled 5f levels of neptunium too high and the empty ones too low, so the real gap may be much wider than r²SCAN's.", "r²SCAN can choose the wrong magnetic order, or give one to a crystal that really has none."], "caution": "The crystal's structure or ground state is in some doubt; see the notes after the results.", "structure": {"cell": {"a": 6.431, "b": 11.106, "c": 6.396, "beta": 109.94}, "sites": [["Sr", "4g", 0, 0.1663, 0], ["La", "2c", 0, 0, 0.5], ["La", "4h", 0, 0.3415, 0.5], ["Np", "2b", 0, 0.5, 0], ["N", "4i", 0.2787, 0, 0.2703], ["N", "8j", 0.2113, 0.362, 0.2286]], "relaxed_in": "r²SCAN", "starting_structure": "a calculated one from the Alexandria database"}, "values": {"mean_charges_e": {"Sr": 1.45, "La": 1.76, "Np": 2.17, "N": -1.73}, "charges_of_unlike_sites_e": {"La1": 1.81, "La2": 1.74, "N1": -1.77, "N2": -1.71}, "mean_basin_volumes_Å3": {"Sr": 17.5, "La": 20.6, "Np": 17.0, "N": 16.8}}, "ground_state": {"method": "r²SCAN", "program": "our DFT code", "energy_above_hull_meV_per_atom": 19, "magnetic_order": "antiferromagnetic", "kind_of_order_is_decided_in_this_method": false}, "notes_on_the_results": {"notes": ["The remaining notes are on the crystal's structure and ground state.", "The magnetic order is undecided, since the lowest states are too close to rank with confidence.", "The gap depends on the order: in r²SCAN and on the same k-points, another state, with a net moment of 2.0 μB per formula unit, has a gap that is 0.22 eV narrower."]}, "run_times": {"this_property": ["Our DFT code, r²SCAN single point with Bader charges (24 atoms, 96 k-points, spin-polarised): 73 s on 16 vCPUs (Intel Xeon)."]}}